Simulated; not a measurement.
{"title": "On NiCl₂(10-14), one Ni atom takes 1 tfac in exchange for the surface's halide", "sort": "ligand exchange", "process": "A model of a step in thermal atomic layer etching. Materials and reagents are varied systematically, so this pair needn't be a known or workable etch.", "surface": "NiCl₂(10-14). The reacting atom is one of the top Ni atoms, chosen for its low coordination. It starts with 5 Cl as neighbours, of which no Cl is terminal.", "notation": "Each energy is that of its equation's right side less the left, so it's negative where energy is released. What isn't in square brackets is a gas. tfac is trifluoroacetylacetonate.", "series": [{"series": "On chlorides, heavier halides and chlorinated surfaces, a metal atom takes 1 tfac in exchange for the surface's halide", "what_changes": "the surface", "here": "NiCl₂(10-14)"}, {"series": "On the (10-14) face of a dichloride of the CdCl₂ type, a metal atom takes 1 tfac in exchange for the surface's halide", "what_changes": "the compound", "here": "NiCl₂"}, {"series": "On NiCl₂(10-14), one Ni atom takes 1 of an anionic ligand in exchange for the surface's halide", "what_changes": "the ligand", "here": "tfac"}, {"series": "On NiCl₂(10-14), one Ni atom takes one tfac after another", "what_changes": "their number", "here": 1}], "method": {"slab": "The slab was cut from the crystal, at r²SCAN+rVV10's lattice, as a stoichiometric and nonpolar one whose ending the learned potential PET-MAD chose. Both its sides were relaxed in r²SCAN+rVV10 before its lowest atoms were held. Its ions start in high spin, all parallel. The searches for lower electronic states keep that order, and no Hubbard U is used. For this record DFT relaxed all but the 18 held atoms of the slab's 72 (Ni₂₄Cl₄₈), in a periodic cell of 12.48 by 12.48 Å at 112° (1.44 nm²) that is 27.5 Å high.", "dft": "Plane-wave PAW DFT in our DFT code, with a cutoff of 570 eV (around which the plane waves fade out), the Γ point alone, Gaussian smearing of 0.02 eV and a dipole correction. Each gas is one molecule in a box, at the same cutoff. Structures were converged on r²SCAN+rVV10's own forces, to 0.03 eV/Å unless a doubt says otherwise, by our optimiser, in which a learned potential only chooses the next point. Each energy is then a single point with a search for lower electronic states, magnetic ones included. The values in HSE06-D3(BJ), rev-vdW-DF2, RPBE and ωB97M-V are such single points on r²SCAN+rVV10's structures, and not those methods' own minima or saddles. RPBE has no dispersion term, so can put a state that dispersion binds, as it does a large adsorbed molecule, far too high. VASP 6.6.1 repeated r²SCAN+rVV10's single points, with its own PAW datasets and a cutoff of 600 eV.", "search": "Each changed surface was searched with the potential PET-MAD-S 1.6, learned from r²SCAN without spin, with D3(BJ) added, in 144 to 480 relaxations from random starts, short hot dynamics, ligands placed anew and hops of anions. That potential was shown Mg in place of Ni, and Zn for the reacting atom. The lowest forms were then annealed and ranked again by a second learned potential, for further starts. Only forms in which every ligand is whole and bonded to the reacting atom, and no other metal atom has moved by over 1.6 Å, were counted. Those counts include a deeper search, from new starts and with more moves of anions, for the surface without its Ni atom and 2 Cl. The vacancy was also searched without the limit on moves, which gained 0.1 eV at most. Molecules' shapes and spins were searched with the learned potential OrbMol-v2. DFT relaxed the lowest one or few of each, and its own lowest is given. A lower form may exist.", "crystal": "The bulk crystal is NiCl₂ in the space group R-3m, relaxed in r²SCAN+rVV10, with a 7×7×7 mesh of k-points. It starts as a ferromagnet, and its largest moment in μB ends at 1.7 in HSE06-D3(BJ), 1.5 in RPBE, 1.4 in rev-vdW-DF2, 1.6 in r²SCAN+rVV10 and 1.7 in ωB97M-V."}, "known_errors": ["This sort missed our check against the temperatures at which chlorosilanes and TiCl₄ begin to etch fluoride powders, which tests only an order. Over 17 cases, the energy of an atom's whole removal from one flat face in r²SCAN+rVV10 put 28 of 38 like pairs (74%) in the measured order, where the mark was 75% and chance gives 50%. Those cases rest on seven slabs, and no other ligand or sort of surface was tested.", "A search with twice the effort and another seed led DFT to a form of one of the changed surfaces over 0.1 eV lower in 11 of 46 repeated cases (by up to 1.33 eV). Those repeats were made without any deeper search. On halides, slabs with 1.5 to 2.1 times the atoms changed 12 cases' energies by 0.076 eV on average (2.1% of their mean size), and by at most 0.22. VASP, on the same structures and where it found the same total moments, changed 26 cases' energies by 0.035 eV on average (1.3% of their mean size), and by at most 0.18. A finer k-mesh changed 24 cases' energies by 0.007 eV on average (0.2% of their mean size), and by at most 0.08.", "With two or more ligands on the atom, one search alone can miss a far lower form. ", "Molecules and crystals passed our check of the changes between like cases, against measured or tabulated enthalpies, which include the vibrations that these energies lack. r²SCAN+rVV10's mean errors, with their shares of the enthalpies' mean size, were 0.17 eV (5%) for 19 sublimations of halides, 0.10 eV (9%) for 13 gaseous dimers and adducts, 0.31 eV (33%) for 9 gas reactions that each exchange two to four F for Cl (half of it from InF₃ alone) and 0.33 eV (35%) for 4 reactions that form gaseous acetylacetonates. In the first two groups its values mostly lie above the enthalpies. On r²SCAN+rVV10's structures the four shares were 4, 8, 50 and 52% in HSE06-D3(BJ); 11, 10, 39 and 46% in rev-vdW-DF2; 43, 42, 41 and 53% in RPBE; 4, 5, 35 and 24% in ωB97M-V.", "Energies are electronic ones, extrapolated to no smearing, with no zero-point, thermal or entropy terms and no spin–orbit coupling. They hold for this slab and coverage, and the slab's size wasn't varied for this case.", "These are differences between minima. No barrier was calculated, nor any decomposition of the ligands, and each gas is the one written molecule, though some would condense or form larger ones."], "values": [{"quantity": "energy to take up the last ligand from its acid", "definition": "[the starting surface] + Htfac → [the surface with 1 tfac on its Ni atom and 1 Cl fewer] + HCl", "eV": {"r²SCAN+rVV10": 0.19, "HSE06-D3(BJ)": 0.32, "rev-vdW-DF2": 0.34, "RPBE": 0.89, "ωB97M-V": 0.1, "r²SCAN+rVV10 in VASP": 0.17}, "agreement": "The 4 methods with dispersion agree on the sign, and span 0.24 eV, or 126% of r²SCAN+rVV10's value. RPBE, without dispersion, has the same sign as r²SCAN+rVV10."}, {"quantity": "energy for the atom to leave with its ligands", "definition": "[the surface with 1 tfac on its Ni atom and 1 Cl fewer] → [the surface without its Ni atom and 2 Cl] + NiCl(tfac)", "eV": {"r²SCAN+rVV10": 2.97, "HSE06-D3(BJ)": 2.77, "rev-vdW-DF2": 2.33, "RPBE": 0.55, "ωB97M-V": 3.07, "r²SCAN+rVV10 in VASP": 2.96}, "agreement": "The 4 methods with dispersion agree on the sign, and span 0.74 eV, or 25% of r²SCAN+rVV10's value. RPBE, without dispersion, has the same sign as r²SCAN+rVV10."}, {"quantity": "energy for the atom to leave as its plain halide", "definition": "[the starting surface] → [the surface without its Ni atom and 2 Cl] + NiCl₂", "eV": {"r²SCAN+rVV10": 3.42, "HSE06-D3(BJ)": 3.31, "rev-vdW-DF2": 2.75, "RPBE": 1.39, "ωB97M-V": 3.47, "r²SCAN+rVV10 in VASP": 3.38}, "agreement": "The 4 methods with dispersion agree on the sign, and span 0.72 eV, or 21% of r²SCAN+rVV10's value. RPBE, without dispersion, has the same sign as r²SCAN+rVV10."}, {"quantity": "energy of the whole removal from this site", "definition": "[the starting surface] + Htfac → [the surface without its Ni atom and 2 Cl] + NiCl(tfac) + HCl", "eV": {"r²SCAN+rVV10": 3.16, "HSE06-D3(BJ)": 3.08, "rev-vdW-DF2": 2.67, "RPBE": 1.44, "ωB97M-V": 3.17, "r²SCAN+rVV10 in VASP": 3.13}, "agreement": "The 4 methods with dispersion agree on the sign, and span 0.50 eV, or 16% of r²SCAN+rVV10's value. RPBE, without dispersion, has the same sign as r²SCAN+rVV10."}, {"quantity": "energy of the whole removal from the bulk crystal", "definition": "[one Ni atom's share of the bulk crystal] + Htfac → NiCl(tfac) + HCl", "eV": {"r²SCAN+rVV10": 2.35, "HSE06-D3(BJ)": 2.34, "rev-vdW-DF2": 1.95, "RPBE": 0.94, "ωB97M-V": 2.33}, "agreement": "The 4 methods with dispersion agree on the sign, and span 0.40 eV, or 17% of r²SCAN+rVV10's value. RPBE, without dispersion, has the same sign as r²SCAN+rVV10."}], "notes": ["HSE06-D3(BJ)'s values are less sure, since the program warned of the surface with 1 tfac on its Ni atom and 1 Cl fewer (dispersion reference change)."], "states": {"about": "All of these are r²SCAN+rVV10's, unless a key names another method. An atom's number is its place in the cell, and a bonded neighbour is any atom within about 1.3 times the sum of the covalent radii. Atoms' moments are Hirshfeld's. A slab's gap and edges are those of the whole thin slab at its k-points, surface states and underside included, so they aren't the material's own. Where a molecule has no bound empty level, its LUMO is a state of its box. The dipole is the whole cell's, and is positive where its positive end is on top. Numbers differ from state to state. Positions are those of the reacting atom, its ligands and their bonded neighbours, or of the atoms around a vacancy, with the vacuum along +z.", "each": [{"state": "the starting surface", "formula": "Ni₂₄Cl₄₈", "bonded_neighbours_Å": {"Ni23": "Cl61 2.30, Cl66 2.30, Cl48 2.32, Cl58 2.41, Cl57 2.41"}, "bonds_that_tie_it_to_the_surface_Å": {"Ni23": [2.3, 2.3, 2.32, 2.41, 2.41]}, "bader_charges_e": {"Ni23": 1.11}, "moments_muB": {"cell": 48.0, "Ni23": 1.62, "sizes on the other Ni": "1.59 to 1.62"}, "gap_eV": {"r²SCAN+rVV10": 1.77, "HSE06-D3(BJ)": 3.66}, "band_edges_from_the_vacuum_eV": {"r²SCAN+rVV10": {"highest_filled": -6.74, "lowest_empty": -4.97}, "HSE06-D3(BJ)": {"highest_filled": -7.54, "lowest_empty": -3.88}}, "dipole_e_Å": 0.0, "positions_Å": "Ni23 9.66 1.98 13.49; Cl48 9.74 2.10 11.17; Cl57 9.17 4.34 13.56; Cl58 12.03 2.41 13.56; Cl61 10.26 -0.20 13.86; Cl66 7.41 1.73 13.87"}, {"state": "the surface with 1 tfac on its Ni atom and 1 Cl fewer", "formula": "Ni₂₄C₅H₄O₂Cl₄₇F₃", "other_starts_relaxed_by_dft_lie_higher_by_eV": [0.0, 0.0, 0.0, 0.0], "bonded_neighbours_Å": {"Ni23": "O72 1.96, O81 2.11, Cl65 2.38, Cl58 2.42, Cl57 2.44, Cl48 2.45"}, "bonds_that_tie_it_to_the_surface_Å": {"Ni23": [2.38, 2.42, 2.44, 2.45]}, "ligands'_bonds_to_metal_atoms_Å": ["tfac: O72–Ni23 1.96, O81–Ni23 2.11, O81–Ni24 2.08"], "rise_from_its_starting_place_Å": 0.31, "bader_charges_e": {"Ni23": 1.21, "O72": -1.17, "O81": -1.22, "sum over the ligands": -0.65}, "moments_muB": {"cell": 48.0, "Ni23": 1.62, "sizes on the other Ni": "1.59 to 1.64"}, "gap_eV": {"r²SCAN+rVV10": 1.61, "HSE06-D3(BJ)": 3.36}, "band_edges_from_the_vacuum_eV": {"r²SCAN+rVV10": {"highest_filled": -6.71, "lowest_empty": -5.1}, "HSE06-D3(BJ)": {"highest_filled": -7.4, "lowest_empty": -4.04}}, "dipole_e_Å": 0.04, "positions_Å": "Ni23 9.82 2.15 13.80; Ni24 12.57 0.19 13.57; Cl48 9.80 2.10 11.35; Cl57 9.16 4.48 13.55; Cl58 12.20 2.52 13.59; Cl65 7.48 1.73 13.84; O72 9.80 2.48 15.73; C73 9.48 1.57 16.52; C74 9.00 2.11 17.88; F75 9.97 2.83 18.47; F76 7.95 2.92 17.70; F77 8.64 1.14 18.73; C78 9.54 0.19 16.33; C79 10.16 -0.42 15.24; C80 10.39 -1.89 15.32; O81 10.59 0.22 14.20; H82 9.19 -0.44 17.13; H83 11.31 -2.09 15.87; H84 10.49 -2.33 14.33; H85 9.57 -2.37 15.85"}, {"state": "Htfac", "formula": "C₅H₅O₂F₃", "bonded_neighbours_Å": {"H1": "O11 1.02"}, "bader_charges_e": {"H1": 0.65, "O11": -1.19}}, {"state": "HCl", "formula": "HCl", "bonded_neighbours_Å": {"H1": "Cl2 1.28"}, "bader_charges_e": {"H1": 0.29, "Cl2": -0.29}}, {"state": "the surface without its Ni atom and 2 Cl", "formula": "Ni₂₃Cl₄₆", "other_starts_relaxed_by_dft_lie_higher_by_eV": [0.0, 1.11], "bonded_neighbours_Å": {"Cl47": "Ni19 2.32, Ni16 2.32", "Cl57": "Ni23 2.20, Ni19 2.41", "Cl56": "Ni22 2.20, Ni16 2.41", "Ni23": "Cl57 2.20, Cl59 2.24, Cl60 2.29, Cl58 2.30", "Ni22": "Cl56 2.20, Cl63 2.24, Cl54 2.29, Cl45 2.29", "Cl59": "Ni23 2.24, Ni17 2.34", "Ni21": "Cl52 2.36, Cl53 2.37, Cl55 2.38, Cl58 2.40, Cl33 2.40, Cl60 2.44", "Ni17": "Cl61 2.29, Cl33 2.32, Cl59 2.34, Cl48 2.39, Cl60 2.41"}, "moments_muB": {"cell": 46.0, "sizes on the other Ni": "1.59 to 1.64"}, "gap_eV": {"r²SCAN+rVV10": 1.41, "HSE06-D3(BJ)": 3.27}, "dipole_e_Å": 0.2, "positions_Å": "Ni17 15.47 -1.84 13.50; Ni21 15.00 0.59 11.11; Ni22 6.77 4.25 13.47; Ni23 12.85 0.17 13.47; Cl47 9.73 2.09 11.12; Cl56 8.97 4.28 13.61; Cl57 12.05 2.21 13.61; Cl59 13.18 -2.00 13.97"}, {"state": "NiCl(tfac)", "formula": "NiC₅H₄O₂ClF₃", "other_starts_relaxed_by_dft_lie_higher_by_eV": [0.27, 0.27], "bonded_neighbours_Å": {"Ni1": "O3 1.88, O12 1.88, Cl2 2.08"}, "bader_charges_e": {"Ni1": 1.16, "Cl2": -0.56, "O3": -1.17, "O12": -1.18}, "moments_muB": {"molecule": 2.0, "Ni1": 1.6, "Cl2": 0.19}, "homo_lumo_gap_eV": {"r²SCAN+rVV10": 1.85, "HSE06-D3(BJ)": 3.99}, "positions_Å": "Ni1 8.67 10.33 10.18; Cl2 10.38 11.42 10.60; O3 8.15 9.51 8.57; C4 7.56 8.39 8.53; C5 7.31 7.91 7.09; F6 6.70 6.72 7.04; F7 6.54 8.80 6.44; F8 8.46 7.81 6.43; C9 7.12 7.61 9.59; C10 7.23 8.03 10.93; C11 6.64 7.19 12.02; O12 7.78 9.11 11.30; H13 6.63 6.68 9.37; H14 6.15 6.30 11.64; H15 5.93 7.79 12.59; H16 7.44 6.91 12.71"}, {"state": "NiCl₂", "formula": "NiCl₂", "bonded_neighbours_Å": {"Ni1": "Cl3 2.04, Cl2 2.04"}, "bader_charges_e": {"Ni1": 0.99, "Cl3": -0.49}, "moments_muB": {"molecule": 2.0, "Ni1": 1.55, "Cl2": 0.22, "Cl3": 0.22}}]}, "run_times": ["r²SCAN+rVV10 relaxation in our DFT code, with the learned potential PET-MAD choosing the steps, 12 runs (69 to 85 atoms): 149 to 282 s each on 16 vCPUs (AMD EPYC).", "r²SCAN+rVV10 single point in our DFT code, with a search for lower electronic states, 12 runs (69 to 85 atoms): 85 to 208 s each on 16 vCPUs (AMD EPYC).", "search for low forms with the learned potential PET-MAD and D3(BJ), 3 runs (69 to 85 atoms): 716 to 1,467 s each on 16 vCPUs (AMD EPYC, Intel Xeon).", "search for low forms with the learned potential PET-MAD and D3(BJ), 3 runs (69 to 72 atoms): 618 to 865 s each on 32 vCPUs (AMD EPYC, Intel Xeon).", "rev-vdW-DF2 single point in our DFT code, with a search for lower electronic states, 4 runs (69 to 85 atoms): 80 to 121 s each on 16 vCPUs (AMD EPYC).", "RPBE single point in our DFT code, with a search for lower electronic states, 4 runs (69 to 85 atoms): 42 to 64 s each on 16 vCPUs (AMD EPYC).", "HSE06-D3(BJ) single point in our DFT code, with a search for lower electronic states, 4 runs (69 to 85 atoms): 21 to 25 s each on one H200.", "ωB97M-V single point in our DFT code, with a search for lower electronic states, 4 runs (69 to 85 atoms): 49 to 66 s each on one H200.", "anneals by molecular dynamics, and relaxations with a learned potential, and not DFT, 3 runs (69 to 85 atoms): 95 to 121 s each on one shared H100.", "search for a molecule's low forms with the learned potential OrbMol-v2, 4 runs (2 to 16 atoms): 9 to 234 s each on 8 vCPUs (AMD EPYC).", "r²SCAN+rVV10 relaxation of a molecule in our DFT code, with the learned potential OrbMol-v2 choosing the steps, 6 runs (2 to 16 atoms): 13 to 293 s each on 16 vCPUs (AMD EPYC).", "r²SCAN+rVV10 single point of a molecule in our DFT code, with a search for lower electronic states, 4 runs (15 to 16 atoms): 43 to 190 s each on 16 vCPUs (AMD EPYC).", "rev-vdW-DF2 single point of a molecule in our DFT code, with a search for lower electronic states, 2 runs (15 to 16 atoms): 20 to 55 s each on 16 vCPUs (AMD EPYC).", "RPBE single point of a molecule in our DFT code, with a search for lower electronic states, 2 runs (15 to 16 atoms): 10 to 42 s each on 16 vCPUs (AMD EPYC).", "HSE06-D3(BJ) single point of a molecule in our DFT code, with a search for lower electronic states, 3 runs (3 to 16 atoms): 13 to 20 s each on one H200.", "ωB97M-V single point of a molecule in our DFT code, with a search for lower electronic states, 3 runs (3 to 16 atoms): 22 to 51 s each on one H200.", "r²SCAN+rVV10 single point of a molecule in our DFT code, with a search for lower electronic states, 2 runs (2 to 3 atoms): 37 to 88 s each on 8 vCPUs (AMD EPYC).", "rev-vdW-DF2 single point of a molecule in our DFT code, with a search for lower electronic states, 2 runs (2 to 3 atoms): 21 to 54 s each on 8 vCPUs (AMD EPYC).", "RPBE single point of a molecule in our DFT code, with a search for lower electronic states, 2 runs (2 to 3 atoms): 9 to 25 s each on 8 vCPUs (AMD EPYC).", "HSE06-D3(BJ) single point of a molecule in our DFT code, with a search for lower electronic states (2 atoms): 17 s on 8 vCPUs (AMD EPYC).", "ωB97M-V single point of a molecule in our DFT code, with a search for lower electronic states (2 atoms): 60 s on 8 vCPUs (AMD EPYC).", "r²SCAN+rVV10 single point of the bulk crystal in our DFT code, with a search for lower electronic states (3 atoms): 4 s on 16 vCPUs (AMD EPYC).", "rev-vdW-DF2 single point of the bulk crystal in our DFT code, with a search for lower electronic states (3 atoms): 5 s on 16 vCPUs (AMD EPYC).", "RPBE single point of the bulk crystal in our DFT code, with a search for lower electronic states (3 atoms): 4 s on 16 vCPUs (AMD EPYC).", "HSE06-D3(BJ) single point of the bulk crystal in our DFT code, with a search for lower electronic states (3 atoms): 46 s on 16 vCPUs (AMD EPYC).", "ωB97M-V single point of the bulk crystal in our DFT code, with a search for lower electronic states (3 atoms): 14 s on one H200."]}